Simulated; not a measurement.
{"formula": "CsIO3", "space_group": "Pmn2_1", "property": "second-order optical susceptibility", "method": {"name": "r²SCAN perturbation theory to third order, for the electrons at low frequency with the ions held", "program": "The DFT code, with our own scripts for the figures over directions", "known_error": "In our tests on 17 crystals with gaps over 1.5 eV in r²SCAN, a main entry was typically 15% from the one measured with infrared light and at worst 3 times it, in NaNO₂, and small entries were far rougher."}, "notes": ["The response has local fields but no excitons, and keeps r²SCAN's own gap, which is about 3.4 eV on its k-mesh, though a mesh can miss the band edges.", "d is half of χ⁽²⁾, in Voigt's notation with x, y and z along a, b and c. Symmetry, and Kleinman's at low frequency, gives the entries that aren't listed, and all change sign in the inverted crystal.", "A powder's d is Kurtz and Perry's root mean square over orientations, which ignores phase matching. The largest d is a size, without its sign.", "Miller's ratio is the powder's d over the cube of the mean linear susceptibility.", "A direction in square brackets is a lattice vector's.", "The values leave out spin–orbit coupling.", "The remaining notes are on the crystal's structure and ground state.", "The gap in r²SCAN is typically 20 to 30% too narrow, by our tests."], "values": {"powder_d_pm_per_V": 4.53, "largest_d_with_pump_and_harmonic_polarised_alike_pm_per_V": 7.52, "light_polarised_for_that_d": "along [101]", "d_pm_per_V": {"d33": 5.38, "d31": 5.29, "d32": 0.04}, "refractive_indices_for_light_polarised": {"along a": 1.823, "along b": 1.789, "along c": 1.746}, "miller_ratio_pm_per_V": 0.431}, "structure": {"cell": {"a": 6.644, "b": 4.676, "c": 6.636}, "sites": [["Cs", "2a", 0, 0.0041, 0], ["I", "2a", 0, 0.522, 0.4829], ["O", "2a", 0, 0.9066, 0.5185], ["O", "4b", 0.2095, 0.4865, 0.3095]], "relaxed_in": "r²SCAN", "starting_structure": "a calculated one from the Materials Project"}, "ground_state": {"method": "r²SCAN", "program": "dft", "energy_above_hull_meV_per_atom": 0, "magnetic_order": "none"}, "run_times": {"this_property": ["r²SCAN DFPT Raman tensors and χ⁽²⁾ with their ground state (10 atoms, 36 k-points, 175-point k-mesh for the density and further k-points of its own for the field's response): 66 s on 16 vCPUs (AMD EPYC)."]}}